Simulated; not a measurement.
{"formula": "Rh4Sb3Te5", "space_group": "R3", "property": "relaxed structure and formation energy", "method": {"name": "r²SCAN", "program": "dft", "known_error": "On compounds other than oxides and halides in our tests, it missed measured formation enthalpies by 0.06 eV per atom and volumes by 1.6% on average. Its competing phases and elements may have used any of our builds. Put on one zero, their energies agreed within 0.13 meV per atom in nine of ten, but about one magnetic run in fifty ended in another state."}, "notes": ["A learned potential took the relaxation's first steps, and DFT finished it. No distortion of lower symmetry was looked for, except any that an order of spins or orbitals brings, so the crystal may be unstable against one.", "The values with spin–orbit coupling rest on a further run, with no atom moved. All the others leave it out.", "The hull is built from a list of measured and predicted phases of these elements, in the same method. Most of those were relaxed by a learned potential and then loosely by DFT, which in a few left the potential's cell as it was.", "In our tests the cohesive energies of 22 transition metals missed by 0.4 eV per atom on average, and a compound carries its elements' errors in proportion.", "The states at the Fermi level are averaged over about 0.1 eV.", "A label such as Rh1 counts that element's sites, in the structure's order.", "The formation energy is relative to fcc Rh, rhombohedral Sb and trigonal Te.", "Our list of phases has no other structure of this formula, so none was compared."], "values": {"formation_energy_eV_per_atom": -0.521, "energy_above_hull_meV_per_atom": 15, "cohesive_energy_eV_per_atom": 3.92, "band_gap_eV": 0.0, "states_at_fermi_level_per_eV_per_atom": 0.38, "unenhanced_sommerfeld_coefficient_mJ_per_K2_per_mol_of_atoms": 0.9, "density_g_per_cm3": 8.71, "volume_Å3_per_atom": 22.48, "magnetic_order": "none", "formation_energy_with_spin_orbit_eV_per_atom": -0.511, "band_gap_with_spin_orbit_eV": 0.0, "states_at_fermi_level_with_spin_orbit_per_eV_per_atom": 0.39, "dimensions_of_bonding": 3, "is_polar": true, "nearest_neighbours_Å": {"Rh–Sb": 2.65, "Rh–Te": 2.66}, "neighbours": {"Rh1": "3 Sb at 2.65 Å and 3 Te at 2.68 Å", "Rh2": "4 Te (1 at 2.66, 1 at 2.68 and 2 at 2.70 Å) and 2 Sb at 2.66 and 2.67 Å [RhTe₄, with angles of 83 to 179°]", "Sb": "3 Rh (1 at 2.65, 1 at 2.66 and 1 at 2.67 Å) and 1 Te at 2.84 Å [6 more Te at 3.57 to 3.62 Å]", "Te1": "3 Rh at 2.66 Å and 1 Te at 2.90 Å", "Te2": "3 Rh at 2.68 Å and 1 Te at 2.90 Å", "Te3": "3 Rh (1 at 2.68 and 2 at 2.70 Å) and 1 Sb at 2.84 Å"}, "shortest_distances_of_other_pairs_Å": {"Sb–Sb": 3.92}, "lowest_mixture_of_other_formulas": [{"formula": "RhSbTe", "space_group": "P2_1/c", "share_of_atoms": 0.75, "formation_energy_eV_per_atom": -0.557, "structure_is_from": "Alexandria"}, {"formula": "RhTe2", "space_group": "C2/m", "share_of_atoms": 0.25, "formation_energy_eV_per_atom": -0.469, "structure_is_by_analogy": true}], "energy_above_that_mixture_meV_per_atom": 15}, "structure": {"cell": {"a": 9.132, "c": 11.203}, "sites": [["Rh", "3a", 0, 0, 0], ["Rh", "9b", 0.0015, 0.4981, 0.9975], ["Sb", "9b", 0.0031, 0.2496, 0.122], ["Te", "3a", 0, 0, 0.3685], ["Te", "3a", 0, 0, 0.6275], ["Te", "9b", 0.0846, 0.6683, 0.5405]], "relaxed_in": "r²SCAN", "before_relaxation": {"source": "a calculated one, made by putting other elements into a structure from the Materials Project or the Crystallography Open Database and relaxing it with the learned potential PET-OMat", "space_group": "R3", "cell": {"a": 9.153, "c": 11.269}, "sites": [["Rh", "3a", 0, 0, 0], ["Rh", "9b", 0.0001, 0.4985, 0.9982], ["Sb", "9b", 0.0046, 0.251, 0.1222], ["Te", "3a", 0, 0, 0.3668], ["Te", "3a", 0, 0, 0.6262], ["Te", "9b", 0.0856, 0.6695, 0.5414]]}}, "notes_on_the_results": {"notes": ["Through its 3 Te, Rh1 shares corners with 6 Rh (Rh–Te–Rh 117°). Through its 4 Te, Rh2 shares corners with 8 Rh (Rh–Te–Rh 117 to 118°). That count leaves out Sb.", "The RhTe₂ in the mixture lies 37 meV per atom below a measured form, which is in space group Pa-3 (COD 4124648).", "No lower state came from starting with parallel spins."]}, "run_times": {"relaxation_and_ground_state": ["The learned potential PET-MAD, first guess at the structure, which DFT may not use (12 atoms): 12 s on 4 vCPUs (AMD EPYC).", "r²SCAN single point, 2 runs (12 atoms): 17 s (32 k-points, spin-polarised) and 18 s (128 k-points, light settings) on 4 vCPUs (AMD EPYC).", "r²SCAN single point, 3 runs (12 atoms): from 10 s (128 k-points, spin-polarised, light settings) to 16 s (432 k-points) on 16 vCPUs (AMD EPYC), summing to 38 s.", "r²SCAN relaxation (12 atoms, 128 k-points, 5 steps): 14 s on 16 vCPUs (AMD EPYC).", "r²SCAN single point with band energies (12 atoms, 196 k-points, bands at 148 k-points): 19 s on 16 vCPUs (Intel Xeon).", "r²SCAN single point with density of states (12 atoms, 81 k-points, 648-point k-mesh for the density of states): 22 s on 16 vCPUs (AMD EPYC).", "r²SCAN+SOC single point with density of states (12 atoms, 81 k-points, 648-point k-mesh for the density of states): 69 s on 16 vCPUs (AMD EPYC).", "Together these used 46 vCPU-minutes."]}}